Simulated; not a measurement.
{"formula": "NaInTe2", "space_group": "I4/mcm", "property": "lattice thermal conductivity", "of": {"temperature_K": 600}, "method": {"name": "the phonons' Boltzmann equation by relaxation times, with three-phonon and isotope scattering, and wave-like tunnelling between branches, on forces from r²SCAN+rVV10", "program": "The DFT code and phono3py 4.13, with our own scripts for the force constants", "known_error": "In our tests near 300 K, some in PBEsol, crystals that were too anharmonic for this method or had imaginary modes came out at 0.3 to 4 times the measured value."}, "notes": ["Wavevectors q are in the reciprocal axes of the conventional cell.", "The values leave out spin–orbit coupling.", "The remaining notes are on the crystal's structure and ground state.", "Without spin–orbit coupling, a narrow gap in r²SCAN+rVV10 of a compound of Sb, Te, Hg or Tl can be too wide as well as too narrow."], "caution": "Some of these results are doubtful; see the notes after them.", "structure": {"cell": {"a": 8.279, "c": 7.198}, "sites": [["Na", "4a", 0, 0, 0.25], ["In", "4b", 0, 0.5, 0.25], ["Te", "8h", 0.1855, 0.6855, 0]], "relaxed_in": "r²SCAN+rVV10", "starting_structure": "a measured one from the Crystallography Open Database"}, "values": {"conductivity_W_per_m_K": null}, "ground_state": {"method": "r²SCAN+rVV10", "program": "dft", "energy_above_hull_meV_per_atom": 0, "magnetic_order": "none"}, "notes_on_the_results": {"notes": ["The conductivity isn't settled, since the fitted force constants give imaginary phonons, among them a long sound wave of 2i cm⁻¹ at q = (1/12, 1/12, 0) (in the Brillouin zone of I4/mcm), moving the atoms mostly perpendicular to c, with 65% of its kinetic energy on Te and 29% on In, which may be the fit's error or a real instability.", "With the imaginary modes simply left out, phono3py gives 0.56 W/(m K) at 600 K, as a mean over directions, with principal values from 0.29 to 1.1. That is by relaxation times and tunnelling, and without four-phonon scattering. It may be far off, and counts as no value. In our test in DFT, five real crystals with modes of up to 110i cm⁻¹ came out at 0.3 to 1.9 times their measured conductivities.", "A separate calculation of its harmonic spectrum, by frozen waves, found no imaginary mode at its own wavevectors.", "The remaining notes are on the crystal's structure and ground state.", "Only estimates put some other structures of this formula higher, so one may still be lower. They rest partly on a stored DFT result in the DFT code's r²SCAN, shifted by a fit to the scale of the DFT code's r²SCAN+rVV10, and partly on a structure that a learned potential relaxed, and DFT didn't."]}, "run_times": {"this_property": ["Drawing of randomly displaced supercells: 1 s on 4 vCPUs (AMD EPYC).", "r²SCAN+rVV10 single point, 51 runs: from 10 s (32 atoms, 6 k-points) to 1.8 min (40 atoms, 6 k-points) on 4 vCPUs, summing to 25 min.", "r²SCAN+rVV10 single point, 40 runs: from 6 s (32 atoms, 6 k-points) to 20 s (24 atoms, 36 k-points) on 16 vCPUs, summing to 7.1 min.", "r²SCAN+rVV10 single point, 3 runs (40 atoms): from 3 s (2×2×2 k-mesh) to 3 s (16 k-points) on one H100 GPU, summing to 9 s.", "r²SCAN DFPT permittivity and Born charges with their ground state (8 atoms, 5×5×5 k-mesh, further k-points of its own for the field's response): 35 s on 16 vCPUs (AMD EPYC).", "phono3py, harmonic phonons, after a fit of force constants to given forces (8 atoms, 1,458 q-points): 26 s on 16 vCPUs (AMD EPYC).", "phono3py, phonon Boltzmann transport by relaxation times with three-phonon scattering, after a fit of force constants to given forces (8 atoms, 1,458 q-points): 2.6 min on 16 vCPUs (AMD EPYC).", "Together these used 4.6 vCPU-hours and 9 s of an H100."]}}